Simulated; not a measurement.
{"formula": "La4Ni3Ag", "space_group": "Pmm2", "property": "orbital make-up of the electronic states", "method": {"name": "r²SCAN, with Löwdin's projections of the states", "program": "our DFT code", "known_error": "In our tests on 61 crystals, our DFT code and VASP agreed within 0.05 eV on a centre and 1 point on a share nine times in ten, but another choice of orbitals often changes a share by 10 to 60% of itself, and typically moves a centre by 0.1 eV, or by 0.3 for an early metal's d and 0.7 for a metal's p."}, "notes": ["Our DFT code projects the states on free atoms' orbitals, made orthogonal by Löwdin's method, and our own script averages over energy, so counts and shares are approximate.", "A shell's centre is the mean energy of the middle 80% of its filled states, over all its element's atoms, and its marks are the means around their 10% and 90% points. Its count includes its share of the bonds, so a formally empty shell has one too.", "Energies are from the Fermi level, and states are counted down to −12 eV, or −17 for La 5d. A shell may have gaps between its marks, so its centre is a mean and needn't be a level. Weight in a distant band can pull a mark far out, and the centre too.", "Densities of states are of both spins, and are converged to about 5%, except beside narrow peaks and in dips. Those at the Fermi level are averaged over about 0.1 eV, so beside a steep edge they take in its tail.", "The rest of the states lies in shells that aren't named, such as most elements' outer s, or in no orbital, as between the atoms. Most metals' empty p shells aren't projected on, so their neighbours' counts and shares take in part of that weight.", "The d shell of La is wide enough to take in part of the neighbours' states, so its weight in the filled states and at the Fermi level can be too high.", "The f shell of La is empty in the free atom, so its count is mixed in from other states, and its weight in the filled states and at the Fermi level depends much on the projection."], "structure": {"cell": {"a": 3.974, "b": 4.707, "c": 10.362}, "sites": [["La", "1a", 0, 0, 0], ["La", "1b", 0, 0.5, 0.2958], ["La", "1c", 0.5, 0, 0.4902], ["La", "1d", 0.5, 0.5, 0.7503], ["Ni", "1a", 0, 0, 0.692], ["Ni", "1b", 0, 0.5, 0.5586], ["Ni", "1c", 0.5, 0, 0.2141], ["Ag", "1d", 0.5, 0.5, 0.0653]], "relaxed_in": "r²SCAN", "starting_structure": "a calculated one from the Alexandria database"}, "values": {"filled_shells": {"La 5d": {"electrons_per_atom": 2.3, "centre_eV": -1.86, "lower_mark_eV": -3.9, "upper_mark_eV": -0.3}, "La 4f": {"electrons_per_atom": 0.2, "centre_eV": -1.53, "lower_mark_eV": -3.4, "upper_mark_eV": -0.2}, "Ni 3d": {"electrons_per_atom": 8.9, "centre_eV": -1.77, "lower_mark_eV": -2.4, "upper_mark_eV": -1.1}, "Ag 4d": {"electrons_per_atom": 9.7, "centre_eV": -5.54, "lower_mark_eV": -5.7, "upper_mark_eV": -5.3}}, "states_at_the_fermi_level_per_eV_per_atom": 0.82, "mean_states_per_eV_per_atom_in_ranges_from_the_fermi_level": {"−1.5 to 0 eV": 1.12, "−0.3 to 0 eV": 0.71, "0 to 0.3 eV": 0.96, "0 to 1.5 eV": 1.12}, "shares_at_the_fermi_level_percent": {"La 5d": 58, "Ni 3d": 16, "La 4f": 6, "Ag 4d": 1, "the rest": 19}, "states_at_the_fermi_level_per_eV_per_atom_of_its_element": {"La 5d": 0.95, "La 4f": 0.092, "Ni 3d": 0.35, "Ag 4d": 0.046}}, "ground_state": {"method": "r²SCAN", "program": "our DFT code", "energy_above_hull_meV_per_atom": 31, "magnetic_order": "none"}, "notes_on_the_results": {"notes": ["Within 1.5 eV of the Fermi level the density of states, per eV and atom and averaged over about 0.1 eV, is highest (2.87) at −1.40 eV. It stays above half of that from −2.43 to −1.18 eV, which reaches beyond those 1.5 eV. Within 1.5 eV of the Fermi level it is lowest (0.42) at −0.85 eV."]}, "run_times": {"this_property": ["Our DFT code, r²SCAN single point with density of states (8 atoms, 288 k-points, 1,666-point k-mesh for the density of states): 52 s on 16 vCPUs (AMD EPYC)."]}}